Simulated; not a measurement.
{"formula": "FeCoRh6", "space_group": "P4/mmm", "property": "Bader charges", "method": {"name": "r²SCAN, with Bader's analysis of the density", "program": "our DFT code", "known_error": "In our tests on over 100 crystals, our DFT code's and VASP's mean charges of an element differed by 0.01 e in the median, and by about 0.3 e at most, in perchlorates, where our DFT code's match a calculation with all the electrons."}, "notes": ["Sites are numbered by element in the order of the structure's list, and are given only where an element's atoms differ by 0.05 e or more.", "A Bader charge is not an oxidation state: in a salt it's usually smaller, and in an alloy it also counts how the atoms share the space.", "Our own script averages the atoms' charges, and gives any maximum of the density on a bond between two like atoms of a non-metal or metalloid to those atoms.", "Electrons between the atoms, as in an electride, count as an atom's unless the density has a maximum there.", "The remaining notes are on the crystal's structure and ground state.", "r²SCAN puts the magnetic metals Cr, Fe and Co too low in energy beside many of their compounds, so one that has been made can seem unstable, most of all where that element is among its competing phases.", "r²SCAN can give a metal moments that are too large, or that the real one lacks, and can choose the wrong order."], "values": {"mean_charges_e": {"Fe": 0.79, "Co": 0.52, "Rh": -0.22}, "charges_of_unlike_sites_e": {"Rh1": -0.26, "Rh2": -0.17, "Rh3": -0.22}, "mean_basin_volumes_Å3": {"Fe": 9.9, "Co": 10.1, "Rh": 14.5}}, "structure": {"cell": {"a": 3.768, "c": 7.544}, "sites": [["Fe", "1a", 0, 0, 0], ["Co", "1b", 0, 0, 0.5], ["Rh", "1c", 0.5, 0.5, 0], ["Rh", "1d", 0.5, 0.5, 0.5], ["Rh", "4i", 0, 0.5, 0.2527]], "relaxed_in": "r²SCAN", "starting_structure": "a calculated one from the Alexandria database"}, "ground_state": {"method": "r²SCAN", "program": "our DFT code", "energy_above_hull_meV_per_atom": 29, "magnetic_order": "ferromagnetic"}, "run_times": {"this_property": ["Our DFT code, r²SCAN single point with Bader charges (8 atoms, 800 k-points, spin-polarised): 2.5 min on 4 vCPUs (Intel Xeon)."]}}